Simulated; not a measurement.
{"series": "addition to dangling bonds, as the site changes (reaction: SiHCl(g) → SiHCl*; crystal: Si; face: (001)-2×1 with rebonded SB steps; cover of the other sites: H)", "what_changes": "the site", "about": "These values are gathered from the members' own records, and the series may have further members that aren't given here. A pair of members is compared in the methods that have both. The methods disagree on it if two put it in opposite orders, each by more than any stated margin, and it's otherwise too close to tell if one is within that margin. Signs are counted likewise. A percentage is null where the mean size is within the margin. Agreement between methods doesn't show that they're right.", "quantities": [{"quantity": "the reaction energy, in eV", "methods_and_checks": [{"for": ["at the two atoms of the upper terrace's last dimer (bare Si and bare Si)"], "about": "Plane-wave PAW DFT on slabs in the DFT code, with no zero-point terms. A learned potential proposed the structures, r²SCAN+rVV10 converged them, and any other method is a single point on those. This sort of step missed our check against measurements. Against the measured activation energy of acetylene's sticking on Si(001), with zero-point terms added and the lowest of our mechanisms, r²SCAN+rVV10 was 0.50 eV too low (311% of its size). On the same structures the error was 0.48 eV (302%) in HSE06-D3(BJ), 0.41 eV (255%) in rev-vdW-DF2, 0.01 eV (6%) in RPBE. An apparent activation energy of sticking is only a rough measure of the saddle's energy from the gas. RPBE has no dispersion term, so can put a state that dispersion binds, as it does a large adsorbed molecule, far too high. The methods' agreement is therefore also counted without it. A value “on a cluster” is a hybrid's on the slab, corrected to the named method on a cluster that is cut from it, and so isn't independent of that hybrid's."}, {"for": ["at two neighbouring rebonded atoms at a step's foot (bare Si and bare Si)"], "about": "Plane-wave PAW DFT on slabs in the DFT code, with no zero-point terms. A learned potential proposed the structures, r²SCAN+rVV10 converged them, and any other method is a single point on those. This sort of step missed our check against measurements. Against the measured activation energy of acetylene's sticking on Si(001), with zero-point terms added and the lowest of our mechanisms, r²SCAN+rVV10 was 0.50 eV too low (311% of its size). On the same structures the error was 0.48 eV (302%) in HSE06-D3(BJ), 0.41 eV (255%) in rev-vdW-DF2, 0.01 eV (6%) in RPBE. An apparent activation energy of sticking is only a rough measure of the saddle's energy from the gas. RPBE has no dispersion term, so can put a state that dispersion binds, as it does a large adsorbed molecule, far too high. The methods' agreement is therefore also counted without it."}], "members": [{"member": "at the two atoms of the upper terrace's last dimer (bare Si and bare Si)", "r²SCAN+rVV10": -3.39, "CCSD(T) on a cluster": -3.04, "HSE06-D3(BJ)": -3.36, "rev-vdW-DF2": -2.96, "RPBE": -2.65, "ωB97M-V on a cluster": -3.07}, {"member": "at two neighbouring rebonded atoms at a step's foot (bare Si and bare Si)", "note": "Its own record lists a doubt.", "r²SCAN+rVV10": -3.76, "HSE06-D3(BJ)": -3.83, "rev-vdW-DF2": -3.55, "RPBE": -3.15}], "agreement": {"margin": 0.03, "all methods but CCSD(T) on a cluster and RPBE and ωB97M-V on a cluster": {"on_each_member's_sign": {"agree": 2, "disagree": 0}, "on_each_pair's_order": {"agree": 1, "disagree": 0}}, "all methods": {"on_each_member's_sign": {"agree": 2, "disagree": 0}, "on_each_pair's_order": {"agree": 1, "disagree": 0}}, "HSE06-D3(BJ) against r²SCAN+rVV10": {"on_each_member's_sign": {"agree": 2, "disagree": 0}, "on_each_pair's_order": {"agree": 1, "disagree": 0}, "mean_difference": -0.02, "mean_absolute_difference_as_percent_of_the_mean_size": 1.4, "mean_absolute_difference_in_changes_between_members_as_percent_of_their_mean_size": 27.0}, "rev-vdW-DF2 against r²SCAN+rVV10": {"on_each_member's_sign": {"agree": 2, "disagree": 0}, "on_each_pair's_order": {"agree": 1, "disagree": 0}, "mean_difference": 0.32, "mean_absolute_difference_as_percent_of_the_mean_size": 9.0, "mean_absolute_difference_in_changes_between_members_as_percent_of_their_mean_size": 59.5}, "RPBE against r²SCAN+rVV10": {"on_each_member's_sign": {"agree": 2, "disagree": 0}, "on_each_pair's_order": {"agree": 1, "disagree": 0}, "mean_difference": 0.675, "mean_absolute_difference_as_percent_of_the_mean_size": 18.9, "mean_absolute_difference_in_changes_between_members_as_percent_of_their_mean_size": 35.1}}}]}